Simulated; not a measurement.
{"formula": "LiC6", "space_group": "P6/mmm", "property": "electric field gradients and quadrupole couplings", "method": {"name": "r²SCAN", "program": "dft", "known_error": "In our tests on 74 crystals, 83 quadrupole couplings of various elements lay typically 10% from the measured ones, and within 25% four times in five, though small ones can be far off."}, "notes": ["The gradients are for atoms at rest. Vzz is the tensor's principal value of largest size. A coupling is the size of eQVzz/h, for the isotope's tabulated quadrupole moment Q (Stone, IAEA, INDC(NDS)-0833, 2021)."], "caution": "Some of these results are doubtful; see the notes after them.", "structure": {"cell": {"a": 4.306, "c": 3.681}, "sites": [["Li", "1a", 0, 0, 0], ["C", "6k", 0.3336, 0, 0.5]], "relaxed_in": "r²SCAN", "starting_structure": "a calculated one from the Materials Project"}, "values": {"sites": {"Li": {"Vzz_1e21_V_per_m2": 0.08, "asymmetry": 0.0, "Vzz_axis": "along c", "isotope": "7Li", "quadrupole_coupling_size_MHz": 0.079, "highest_NQR_line_MHz": 0.039}, "C": {"Vzz_1e21_V_per_m2": 0.91, "asymmetry": 0.06}}}, "measured": ["The measured quadrupole coupling of its Li atoms is 0.046 MHz, for ⁷Li, by nuclear magnetic resonance, on lithium-intercalated highly oriented pyrolytic graphite (Grosu et al., arXiv:2107.11137, 2021)."], "ground_state": {"method": "r²SCAN", "program": "dft", "energy_above_hull_meV_per_atom": 2, "magnetic_order": "none"}, "notes_on_the_results": {"notes": ["At C, a coarser mesh of k-points may change the gradient by up to a quarter, or by 0.04 × 10²¹ V/m² where it is small."]}, "run_times": {"this_property": ["r²SCAN single point with electric field gradients (7 atoms, 7,942 k-points): 5 s on 16 vCPUs (AMD EPYC).", "r²SCAN single point with electric field gradients (7 atoms, 3,825 k-points): 6 s on 4 vCPUs (AMD EPYC).", "Together these used 1.7 vCPU-minutes."]}}